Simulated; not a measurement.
{"series": "Loss of X from BiCl2X as a radical, in the gas", "what_changes": "the ligand X", "about": "These values are gathered from the members' own records, and the series may have further members that aren't given here. A pair of members is compared in the methods that have both. The methods disagree on it if two put it in opposite orders, each by more than any stated margin, and it's otherwise too close to tell if one is within that margin. Signs are counted likewise. A percentage is null where the mean size is within the margin. Agreement between methods doesn't show that they're right.", "quantities": [{"quantity": "the reaction's enthalpy at 298 K, in kJ/mol", "methods_and_checks": ["Single points, in Gaussian bases, on PBE0-D3(BJ) structures, with shared vibrational and spin–orbit terms. CCSD(T) is in a triple-zeta basis, with MP2's correction to quadruple zeta. A member may never have been made. The check that follows covers only the members that are marked as within it. On 36 measured main-group bond enthalpies (nearly all to H, halogens or alkyls, and none of them to Ga or In), ωB97M-V is off by a mean of 10 kJ/mol (3.1%), and passes the marks that were set beforehand."], "members": [{"member": "BiHCl2 (X = H)", "ωB97M-V": 220.0, "PBE0-D3(BJ)": 215.4, "r²SCAN-D4": 217.6, "ωB97M(2)": 222.1, "CCSD(T)": 224.7}, {"member": "BiMeCl2 (X = Me)", "ωB97M-V": 208.7, "PBE0-D3(BJ)": 207.1, "r²SCAN-D4": 192.5, "ωB97M(2)": 215.3, "CCSD(T)": 211.3}, {"member": "BiEtCl2 (X = Et)", "ωB97M-V": 197.7, "PBE0-D3(BJ)": 195.1, "r²SCAN-D4": 179.8, "ωB97M(2)": 207.0, "CCSD(T)": 205.7}, {"member": "Bi(nPr)Cl2 (X = nPr, propyl)", "ωB97M-V": 200.1, "PBE0-D3(BJ)": 197.7, "r²SCAN-D4": 182.3, "ωB97M(2)": 209.9, "CCSD(T)": 208.7}, {"member": "Bi(iPr)Cl2 (X = iPr, isopropyl)", "ωB97M-V": 188.6, "PBE0-D3(BJ)": 184.5, "r²SCAN-D4": 169.2, "ωB97M(2)": 200.5, "CCSD(T)": 200.8}, {"member": "Bi(iBu)Cl2 (X = iBu, isobutyl)", "ωB97M-V": 203.1, "PBE0-D3(BJ)": 200.4, "r²SCAN-D4": 185.0, "ωB97M(2)": 213.0, "CCSD(T)": 211.7}, {"member": "Bi(tBu)Cl2 (X = tBu, tert-butyl)", "ωB97M-V": 185.7, "PBE0-D3(BJ)": 178.8, "r²SCAN-D4": 164.0, "ωB97M(2)": 199.5, "CCSD(T)": 200.6}, {"member": "Bi(CF3)Cl2 (X = CF3, trifluoromethyl)", "ωB97M-V": 186.2, "PBE0-D3(BJ)": 174.4, "r²SCAN-D4": 171.5, "ωB97M(2)": 187.7, "CCSD(T)": 186.6}, {"member": "Bi(vinyl)Cl2 (X = vinyl, vinyl)", "ωB97M-V": 232.6, "PBE0-D3(BJ)": 230.4, "r²SCAN-D4": 216.0, "ωB97M(2)": 241.4, "CCSD(T)": 238.2}, {"member": "BiPhCl2 (X = Ph)", "ωB97M-V": 243.7, "PBE0-D3(BJ)": 240.2, "r²SCAN-D4": 224.3, "ωB97M(2)": 254.9, "CCSD(T)": 251.3}, {"member": "Bi(SiH3)Cl2 (X = SiH3, silyl)", "ωB97M-V": 198.8, "PBE0-D3(BJ)": 197.4, "r²SCAN-D4": 184.6, "ωB97M(2)": 201.6, "CCSD(T)": 198.3}, {"member": "Bi(SiMe3)Cl2 (X = SiMe3, trimethylsilyl)", "ωB97M-V": 229.5, "PBE0-D3(BJ)": 223.1, "r²SCAN-D4": 208.5, "ωB97M(2)": 231.6, "CCSD(T)": 228.4}, {"member": "BiFCl2 (X = F)", "ωB97M-V": 398.4, "PBE0-D3(BJ)": 391.9, "r²SCAN-D4": 407.5, "ωB97M(2)": 402.4, "CCSD(T)": 397.0}, {"member": "BiCl3 (X = Cl)", "ωB97M-V": 295.3, "PBE0-D3(BJ)": 300.4, "r²SCAN-D4": 304.6, "ωB97M(2)": 296.7, "CCSD(T)": 291.1}, {"member": "BiCl2Br (X = Br)", "ωB97M-V": 235.9, "PBE0-D3(BJ)": 252.6, "r²SCAN-D4": 256.4, "ωB97M(2)": 249.0, "CCSD(T)": 245.8}, {"member": "BiCl2I (X = I)", "ωB97M-V": 175.4, "PBE0-D3(BJ)": 196.9, "r²SCAN-D4": 195.1, "ωB97M(2)": 192.1, "CCSD(T)": 189.4}, {"member": "BiCl2(NCO) (X = NCO, isocyanato)", "ωB97M-V": 279.6, "PBE0-D3(BJ)": 284.3, "r²SCAN-D4": 279.8, "ωB97M(2)": 291.7, "CCSD(T)": 285.0}, {"member": "BiCl2(NH2) (X = NH2, amido)", "ωB97M-V": 232.2, "PBE0-D3(BJ)": 230.4, "r²SCAN-D4": 225.0, "ωB97M(2)": 240.5, "CCSD(T)": 234.3}, {"member": "BiCl2(NHMe) (X = NHMe, methylamido)", "ωB97M-V": 204.2, "PBE0-D3(BJ)": 201.5, "r²SCAN-D4": 194.4, "ωB97M(2)": 216.4, "CCSD(T)": 213.3}, {"member": "BiCl2(NHtBu) (X = NHtBu, tert-butylamido)", "ωB97M-V": 214.6, "PBE0-D3(BJ)": 211.7, "r²SCAN-D4": 203.6, "ωB97M(2)": 227.5, "CCSD(T)": 224.0}, {"member": "BiCl2(NMe2) (X = NMe2, dimethylamido)", "ωB97M-V": 181.6, "PBE0-D3(BJ)": 178.5, "r²SCAN-D4": 169.9, "ωB97M(2)": 196.8, "CCSD(T)": 195.4}, {"member": "BiCl2(NEtMe) (X = NEtMe, ethylmethylamido)", "ωB97M-V": 181.5, "PBE0-D3(BJ)": 178.7, "r²SCAN-D4": 170.0, "ωB97M(2)": 196.8, "CCSD(T)": 196.1}, {"member": "BiCl2(NEt2) (X = NEt2, diethylamido)", "ωB97M-V": 180.8, "PBE0-D3(BJ)": 178.0, "r²SCAN-D4": 168.8, "ωB97M(2)": 196.1, "CCSD(T)": 196.1}, {"member": "BiCl2(NiPr2) (X = NiPr2, diisopropylamido)", "ωB97M-V": 179.8, "PBE0-D3(BJ)": 175.5, "r²SCAN-D4": 163.5, "ωB97M(2)": 193.7, "CCSD(T)": 191.3}, {"member": "BiCl2(hmds) (X = hmds, bis(trimethylsilyl)amido)", "ωB97M-V": 260.7, "PBE0-D3(BJ)": 257.4, "r²SCAN-D4": 242.7, "ωB97M(2)": 275.1, "CCSD(T)": 273.9}, {"member": "BiCl2(OH) (X = OH, hydroxo)", "ωB97M-V": 300.1, "PBE0-D3(BJ)": 295.5, "r²SCAN-D4": 300.9, "ωB97M(2)": 309.7, "CCSD(T)": 303.4}, {"member": "BiCl2(OMe) (X = OMe, methoxo)", "ωB97M-V": 245.7, "PBE0-D3(BJ)": 238.2, "r²SCAN-D4": 239.5, "ωB97M(2)": 260.7, "CCSD(T)": 260.0}, {"member": "BiCl2(OEt) (X = OEt, ethoxo)", "ωB97M-V": 246.5, "PBE0-D3(BJ)": 238.8, "r²SCAN-D4": 240.0, "ωB97M(2)": 263.1, "CCSD(T)": 263.2}, {"member": "BiCl2(OiPr) (X = OiPr, isopropoxo)", "ωB97M-V": 256.7, "PBE0-D3(BJ)": 248.6, "r²SCAN-D4": 249.0, "ωB97M(2)": 272.2, "CCSD(T)": 271.2}, {"member": "BiCl2(OtBu) (X = OtBu, tert-butoxo)", "ωB97M-V": 249.9, "PBE0-D3(BJ)": 242.6, "r²SCAN-D4": 241.8, "ωB97M(2)": 264.9, "CCSD(T)": 264.3}, {"member": "BiCl2(OSiMe3) (X = OSiMe3, trimethylsiloxo)", "ωB97M-V": 319.3, "PBE0-D3(BJ)": 312.3, "r²SCAN-D4": 309.4, "ωB97M(2)": 333.0, "CCSD(T)": 332.5}, {"member": "BiCl2(SH) (X = SH, sulfanyl)", "ωB97M-V": 220.5, "PBE0-D3(BJ)": 227.5, "r²SCAN-D4": 224.6, "ωB97M(2)": 225.3, "CCSD(T)": 220.8}, {"member": "BiCl2(SMe) (X = SMe, methanethiolato)", "ωB97M-V": 210.0, "PBE0-D3(BJ)": 215.9, "r²SCAN-D4": 211.8, "ωB97M(2)": 217.3, "CCSD(T)": 215.3}], "agreement": {"margin": 4.0, "all methods": {"on_each_member's_sign": {"agree": 33, "disagree": 0}, "on_each_pair's_order": {"agree": 442, "disagree": 33, "too_close_to_tell": 53}}, "PBE0-D3(BJ) against ωB97M-V": {"on_each_member's_sign": {"agree": 33, "disagree": 0}, "on_each_pair's_order": {"agree": 468, "disagree": 16, "too_close_to_tell": 44}, "mean_difference": -1.87, "mean_absolute_difference_as_percent_of_the_mean_size": 2.4, "mean_absolute_difference_in_changes_between_members_as_percent_of_their_mean_size": 13.0}, "r²SCAN-D4 against ωB97M-V": {"on_each_member's_sign": {"agree": 33, "disagree": 0}, "on_each_pair's_order": {"agree": 457, "disagree": 24, "too_close_to_tell": 47}, "mean_difference": -8.18, "mean_absolute_difference_as_percent_of_the_mean_size": 5.3, "mean_absolute_difference_in_changes_between_members_as_percent_of_their_mean_size": 23.9}, "ωB97M(2) against ωB97M-V": {"on_each_member's_sign": {"agree": 33, "disagree": 0}, "on_each_pair's_order": {"agree": 483, "disagree": 6, "too_close_to_tell": 39}, "mean_difference": 10.4, "mean_absolute_difference_as_percent_of_the_mean_size": 4.5, "mean_absolute_difference_in_changes_between_members_as_percent_of_their_mean_size": 10.8}, "CCSD(T) against ωB97M-V": {"on_each_member's_sign": {"agree": 33, "disagree": 0}, "on_each_pair's_order": {"agree": 483, "disagree": 4, "too_close_to_tell": 41}, "mean_difference": 8.07, "mean_absolute_difference_as_percent_of_the_mean_size": 3.7, "mean_absolute_difference_in_changes_between_members_as_percent_of_their_mean_size": 13.5}}}, {"quantity": "the length of the bond that breaks, in Å", "methods_and_checks": ["Relaxed in PBE0-D3(BJ), in the DFT code. On 33 measured gas-phase bond lengths, PBE0-D3(BJ) is off by a mean of 0.009 Å (0.5%), and passes the marks that were set beforehand."], "members": [{"member": "BiHCl2 (X = H)", "PBE0-D3(BJ)": 1.797}, {"member": "BiMeCl2 (X = Me)", "PBE0-D3(BJ)": 2.228}, {"member": "BiEtCl2 (X = Et)", "PBE0-D3(BJ)": 2.247}, {"member": "Bi(nPr)Cl2 (X = nPr, propyl)", "PBE0-D3(BJ)": 2.249}, {"member": "Bi(iPr)Cl2 (X = iPr, isopropyl)", "PBE0-D3(BJ)": 2.265}, {"member": "Bi(iBu)Cl2 (X = iBu, isobutyl)", "PBE0-D3(BJ)": 2.245}, {"member": "Bi(tBu)Cl2 (X = tBu, tert-butyl)", "PBE0-D3(BJ)": 2.282}, {"member": "Bi(CF3)Cl2 (X = CF3, trifluoromethyl)", "PBE0-D3(BJ)": 2.325}, {"member": "Bi(vinyl)Cl2 (X = vinyl, vinyl)", "PBE0-D3(BJ)": 2.219}, {"member": "BiPhCl2 (X = Ph)", "PBE0-D3(BJ)": 2.223}, {"member": "Bi(SiH3)Cl2 (X = SiH3, silyl)", "PBE0-D3(BJ)": 2.68}, {"member": "Bi(SiMe3)Cl2 (X = SiMe3, trimethylsilyl)", "PBE0-D3(BJ)": 2.694}, {"member": "BiFCl2 (X = F)", "PBE0-D3(BJ)": 1.997}, {"member": "BiCl3 (X = Cl)", "PBE0-D3(BJ)": 2.423}, {"member": "BiCl2Br (X = Br)", "PBE0-D3(BJ)": 2.572}, {"member": "BiCl2I (X = I)", "PBE0-D3(BJ)": 2.782}, {"member": "BiCl2(NCO) (X = NCO, isocyanato)", "PBE0-D3(BJ)": 2.116}, {"member": "BiCl2(NH2) (X = NH2, amido)", "PBE0-D3(BJ)": 2.105}, {"member": "BiCl2(NHMe) (X = NHMe, methylamido)", "PBE0-D3(BJ)": 2.098}, {"member": "BiCl2(NHtBu) (X = NHtBu, tert-butylamido)", "PBE0-D3(BJ)": 2.09}, {"member": "BiCl2(NMe2) (X = NMe2, dimethylamido)", "PBE0-D3(BJ)": 2.101}, {"member": "BiCl2(NEtMe) (X = NEtMe, ethylmethylamido)", "PBE0-D3(BJ)": 2.11}, {"member": "BiCl2(NEt2) (X = NEt2, diethylamido)", "PBE0-D3(BJ)": 2.107}, {"member": "BiCl2(NiPr2) (X = NiPr2, diisopropylamido)", "PBE0-D3(BJ)": 2.087}, {"member": "BiCl2(hmds) (X = hmds, bis(trimethylsilyl)amido)", "PBE0-D3(BJ)": 2.106}, {"member": "BiCl2(OH) (X = OH, hydroxo)", "PBE0-D3(BJ)": 2.033}, {"member": "BiCl2(OMe) (X = OMe, methoxo)", "PBE0-D3(BJ)": 2.028}, {"member": "BiCl2(OEt) (X = OEt, ethoxo)", "PBE0-D3(BJ)": 2.026}, {"member": "BiCl2(OiPr) (X = OiPr, isopropoxo)", "PBE0-D3(BJ)": 2.021}, {"member": "BiCl2(OtBu) (X = OtBu, tert-butoxo)", "PBE0-D3(BJ)": 2.02}, {"member": "BiCl2(OSiMe3) (X = OSiMe3, trimethylsiloxo)", "PBE0-D3(BJ)": 2.01}, {"member": "BiCl2(SH) (X = SH, sulfanyl)", "PBE0-D3(BJ)": 2.497}, {"member": "BiCl2(SMe) (X = SMe, methanethiolato)", "PBE0-D3(BJ)": 2.48}]}]}